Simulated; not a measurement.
{"formula": "C12H12N2O3", "space_group": "P-1", "property": "band gap under pressure", "method": {"name": "r²SCAN+rVV10, from cells of slightly less and more volume with the shape and atoms relaxed, at 0 K", "program": "dft", "known_error": "In our tests of r²SCAN on nine mostly stiff crystals without moments, the gap's dE/d ln V was on average 1.0 eV from the measured one and its dE/dP 7 meV per GPa, though a soft crystal's error per GPa can be many times that."}, "notes": ["Its molecules, chains or layers are only weakly bound to one another, so the modulus, and any slope per GPa, is rough."], "caution": "The crystal's structure or ground state is in some doubt; see the notes after the results.", "structure": {"cell": {"a": 7.238, "b": 7.986, "c": 10.129, "alpha": 97.37, "beta": 97.24, "gamma": 115.11}, "sites": [["C", "2i", 0.0331, 0.2749, 0.0918], ["C", "2i", 0.0424, 0.4359, 0.3257], ["C", "2i", 0.0747, 0.6704, 0.8165], ["C", "2i", 0.1418, 0.191, 0.6776], ["C", "2i", 0.1759, 0.2563, 0.8164], ["C", "2i", 0.2141, 0.3822, 0.3734], ["C", "2i", 0.24, 0.0893, 0.6248], ["C", "2i", 0.2407, 0.3199, 0.1295], ["C", "2i", 0.3141, 0.2229, 0.9064], ["C", "2i", 0.3578, 0.4155, 0.2725], ["C", "2i", 0.3808, 0.0632, 0.7159], ["C", "2i", 0.4236, 0.1304, 0.8545], ["H", "2i", 0.0562, 0.803, 1.0087], ["H", "2i", 0.0711, 0.5907, 0.6085], ["H", "2i", 0.0388, 0.223, 0.6095], ["H", "2i", 0.1124, 0.5877, 0.3248], ["H", "2i", 0.1007, 0.3383, 0.8545], ["H", "2i", 0.1454, 0.2328, 0.3792], ["H", "2i", 0.2178, 0.0398, 0.5169], ["H", "2i", 0.3023, 0.4648, 0.4743], ["H", "2i", 0.4405, 0.5672, 0.2747], ["H", "2i", 0.4771, 0.3688, 0.2984], ["H", "2i", 0.4995, 0.2991, 0.0942], ["H", "2i", 0.464, 0.8914, 0.0781], ["O", "2i", 0.2615, 0.707, 0.8506], ["O", "2i", 0.3396, 0.006, 0.2724], ["O", "2i", 0.3991, 0.8384, 0.5585], ["N", "2i", 0.3592, 0.286, 0.047], ["N", "2i", 0.4878, 0.9582, 0.6638]], "relaxed_in": "r²SCAN+rVV10", "starting_structure": "a measured one from the Crystallography Open Database"}, "values": {"gap_slope_with_pressure_meV_per_GPa": -98.3, "gap_slope_with_log_volume_eV": 1.38, "least_direct_gap_slope_with_log_volume_eV": 1.31, "hydrostatic_bulk_modulus_GPa": 14.0}, "ground_state": {"method": "r²SCAN+rVV10", "program": "dft", "energy_above_hull_meV_per_atom": 295, "band_gap_eV": 1.8, "magnetic_order": "none"}, "notes_on_the_results": {"notes": ["With 2% less and more volume (steps of 0.02 in ln V), and the shape and atoms relaxed, the pressure changes by +0.31 and −0.26 GPa, which is a bulk modulus of 14.0 GPa. Each 1% of volume changes a by 0.06%, b by 0.60% and c by 0.23%, and the angles too.", "The r²SCAN+rVV10 gap changes by −28 meV when squeezed and by +27 meV when stretched, so dE/d ln V is 1.38 eV and dE/dP is −98.3 meV per GPa.", "The least direct gap changes by −27 meV when squeezed and by +26 meV when stretched, so its dE/d ln V is 1.31 eV and its dE/dP is −93.7 meV per GPa.", "The remaining notes are on the crystal's structure and ground state.", "Its volume ends 7% smaller than in the measured structure from which it began. The calculation leaves out thermal and zero-point expansion.", "In our tests on crystals of molecules, so narrow a gap in r²SCAN+rVV10 was typically 25 to 40% narrower than HSE06's, which may itself be too narrow."]}, "run_times": {"this_property": ["r²SCAN+rVV10 relaxation in a fixed cell, 11 runs (58 atoms, 75 k-points): from 23 s (6 steps) to 2.0 min (11 steps) on 16 vCPUs, summing to 13 min.", "r²SCAN+rVV10 single point with band energies, 3 runs (58 atoms, 18 k-points, bands at 54 k-points): 7 to 19 s each on 16 vCPUs, summing to 35 s.", "Together these used 3.6 vCPU-hours."]}}